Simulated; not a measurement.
{"formula": "SrSO4", "space_group": "Pnma", "property": "the elastic constants, and the bulk, shear and Young's moduli", "method": {"name": "small strains, starting from the crystal as relaxed in LAK", "program": "VASP 6.6.1", "run_in": "LAK", "as_run": ["VASP strained the relaxed crystal, in LAK."], "in_general": "The cell is strained slightly along each independent direction, its atoms are relaxed, and the elastic constants are read from the stresses, in the ground state's own method and magnetic order. The moduli are Hill's means for a dense polycrystal at 0 K. They say how a perfect crystal gives at first, and nothing of when it yields or breaks. Our DFT code, VASP or ABINIT gives the forces and stresses, and our own scripts fit the constants to them. Outside our DFT code they also relax the atoms, and they correct VASP's stress for its cutoff."}, "notes": ["VASP strained the relaxed crystal, in LAK."], "caution": "Some of these results are doubtful; see the notes after them.", "structure": {"cell": {"a": 8.386, "b": 5.354, "c": 6.89}, "sites": [["Sr", "4c", 0.1833, 0.25, 0.1572], ["S", "4c", 0.0631, 0.25, 0.6851], ["O", "4c", 0.1946, 0.25, 0.5425], ["O", "4c", 0.4063, 0.25, 0.9078], ["O", "8d", 0.0787, 0.025, 0.8112]], "relaxed_in": "LAK", "starting_structure": "a measured one from the Crystallography Open Database"}, "values": {"bulk_modulus_in_GPa": null, "shear_modulus_in_GPa": null, "Young's_modulus_in_GPa": null}, "notes_on_the_results": {"notes": ["Stiffness: a strain of about 1% moves atoms by up to 0.16 Å, too far for the stresses to be taken as linear in it, so there are no reliable elastic constants. The crystal is very soft along that motion, or unstable. Atoms of the site O2 move furthest, one of them roughly along [02−1], under the strain ε₁ = +1%, ε₄ = +1.5% (x along a and y in the plane of a and b).", "A linear fit to the stresses all the same gives, in GPa, C₁₁ = 116, C₁₂ = 54.5, C₁₃ = 49.6, C₂₂ = 109, C₂₃ = 41.0, C₃₃ = 144, C₄₄ = 2.6, C₅₅ = 44.9, C₆₆ = 24.3 (atoms relaxed under strains of about 1%, x along a and y in the plane of a and b). Hill's mean of those gives a bulk modulus of 72.8 GPa and a shear modulus of 19.5 GPa. These numbers may be far off, and don't count as results."]}, "run_times": {"this_calculation": ["The learned potential PET-OMat, finite-difference Hessian to precondition DFT's relaxation, 6 runs (24 atoms): 15 to 17 s each on 4 vCPUs (AMD EPYC), summing to 97 s.", "VASP, LAK relaxation in a fixed cell for the elastic constants, 6 runs (24 atoms, 72 k-points): from 14 min (5 steps) to 47 min (17 steps) on 16 vCPUs, summing to 2.4 h.", "Together these used 38 vCPU-hours."]}}